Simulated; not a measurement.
{"formula": "Mg2Ir2Si", "space_group": "C2/c", "property": "Mössbauer parameters", "of": {"nucleus": "193Ir"}, "method": {"name": "r²SCAN", "program": "dft", "known_error": "These runs use's own PAW data, which differ from the ground state's."}, "notes": ["Spin–orbit coupling is left out, which can move the gradients at and beside Ir. In our tests it moved some heavy elements' by next to nothing, and Bi's in Bi₂Se₃ by over half."], "structure": {"cell": {"a": 9.549, "b": 5.253, "c": 6.98, "beta": 101.4}, "sites": [["Mg", "8f", 0.1446, 0.1342, 0.1441], ["Ir", "8f", 0.133, 0.3554, 0.5113], ["Si", "4e", 0, 0.5832, 0.25]], "relaxed_in": "r²SCAN", "starting_structure": "a guess, made by putting other elements into another crystal's structure, and relaxing or resizing it with learned potentials"}, "values": {"sites": {"Ir": {"isomer_shift_mm_per_s": 1.21, "quadrupole_splitting_mm_per_s": -5.55, "Vzz_1e21_V_per_m2": -35.6, "asymmetry": 0.27, "Vzz_axis": "towards a neighbouring Ir"}}}, "ground_state": {"method": "r²SCAN", "program": "dft", "energy_above_hull_meV_per_atom": 0, "magnetic_order": "none"}, "notes_on_the_results": {"notes": ["The parameters are for atoms at rest. Velocities are for the γ ray of 73 keV. The splitting has the sign of eQVzz, for the ground level's tabulated quadrupole moment Q of +751 mb (Stone, IAEA, INDC(NDS)-0833, 2021).", "By Löwdin's projections in the DFT code, Ir's d orbitals hold 8.41 electrons, and dxy + dx²−y² − (dxz + dyz)/2 − dz² is +0.25, with z along the axis of Vzz. These counts move charge from anions to cations, so they compare only between sites with like neighbours, and to about 0.03 electron. A positive imbalance makes Vzz more positive, but uneven p orbitals, which aren't counted, often outweigh it.", "The isomer shift is against Ir metal, from the density at the nucleus by a straight line that is fitted to the measured shifts of 7 sites. So few sites make the known error itself unsure, and five of them are complex ions, which we calculated in salts of our own choice."]}, "run_times": {"this_property": ["r²SCAN single point with electric field gradients (10 atoms, 2,400 k-points): 49 s on 16 vCPUs (Intel Xeon).", "r²SCAN single point with electric field gradients on a coarser k-mesh as a check (10 atoms, 1,152 k-points): 2.3 min on 4 vCPUs (Intel Xeon).", "r²SCAN single point (10 atoms, 576 k-points): 21 s on 16 vCPUs (Intel Xeon).", "Together these used 28 vCPU-minutes."]}}